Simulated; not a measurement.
{"formula": "LaAgTiO4", "space_group": "P4/nmm", "property": "band gap", "method": {"name": "HSE06, without phonons or spin–orbit coupling, but for the values that name the coupling", "program": "dft", "known_error": "In our tests on 25 oxides of early transition metals to which it gave 2 to 4 eV, HSE06 missed the measured gap, mostly an edge of absorption, by 0.4 eV on average, and was usually too wide."}, "notes": ["HSE06's band edges were sought on its k-mesh, at points where the ground state's bands lie at or near their edges, and where its own levels pointed to a narrower gap. So a place that symmetry doesn't fix is usually taken from those bands, and is only rough.", "Coordinates of k are in the reciprocal axes of the conventional cell."], "values": {"band_gap_eV": 3.06, "gap_type": "indirect", "valence_top_at": "X", "conduction_bottom_at": "Γ", "least_direct_gap_eV": 3.3, "least_direct_gap_at": "near k = (0.04, 0, 0)", "band_gap_with_spin_orbit_eV": 3.03}, "structure": {"origin_choice": 2, "cell": {"a": 3.717, "c": 13.533}, "sites": [["Ag", "2c", 0.25, 0.25, 0.0758], ["La", "2c", 0.25, 0.25, 0.3923], ["Ti", "2c", 0.25, 0.25, 0.7738], ["O", "2c", 0.25, 0.25, 0.5692], ["O", "2c", 0.25, 0.25, 0.9045], ["O", "4f", 0.75, 0.25, 0.265]], "relaxed_in": "r²SCAN", "starting_structure": "a measured one from the Crystallography Open Database"}, "ground_state": {"method": "r²SCAN", "program": "dft", "energy_above_hull_meV_per_atom": 83, "band_gap_eV": 1.93, "magnetic_order": "none"}, "notes_on_the_results": {"notes": ["The gap with spin–orbit coupling is HSE06's, less the 0.03 eV that the coupling takes from the gap in r²SCAN on this structure."]}, "run_times": {"this_property": ["HSE06 single point with band energies (14 atoms, 50 k-points, bands at 3 k-points): 37 s on 16 vCPUs (AMD EPYC).", "r²SCAN+SOC single point with band energies (14 atoms, 50 k-points, with a search for the band edges): 92 s on 16 vCPUs (Intel Xeon).", "Together these used 34 vCPU-minutes.", "Of these, the runs added for a study of the band edges with spin–orbit coupling used 25 vCPU-minutes."]}}